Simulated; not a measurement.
{"material": "Pnma YF₃(010) on P4₂/mnm IrO₂(100)", "what": "A dielectric film's permittivity, and the inverse capacitance of its ideal interface, calculated in r²SCAN+rVV10", "check_against_measurements": "The interface capacitance from this method failed its check against measurements, so it is only an ideal, abrupt interface's and shouldn't be taken for a real device's. On six measured capacitors it did worse than guessing, being about 60 m²/F too low for two of amorphous Al₂O₃, for which sapphire stood in, and from 7 too low to 9 too high for the others. The permittivities were far better than guessing, but also missed the bars that were set beforehand: the static one through a few crystals with soft modes, and the electronic one narrowly.", "cell": {"method": "Both lattices are from r²SCAN+rVV10 in VASP, and the electrode is strained to fit the film. This is the pair's smallest fit, whose faces needn't be those that would grow. The learned potential PET-MAD, with D3's dispersion, relaxed 32 placings and chose the endings and how the two lie. r²SCAN+rVV10 in our DFT code then relaxed the stack to 0.01 eV/Å, within any symmetry that it nearly had, and with the electrode's last 3 Å held where that potential left it. The DFT runs have no spin. It wasn't searched for unstable modes, and nothing tests whether the two would react.", "film": {"bulk_lattice_lengths_A": [6.37, 6.835, 4.34], "atoms": 64, "thickness_between_outer_atoms_A": 26.7, "plane_at_the_interface_before_relaxing": "2 F"}, "electrode": {"bulk_lattice_lengths_A": [4.47, 4.47, 3.159], "atoms": 36, "thickness_between_outer_atoms_A": 13.4, "plane_at_the_interface_before_relaxing": "2 O", "strain_in_the_plane": "+0.8% and −2.9%"}, "shortest_distance_across": "2.03 Å, from the electrode's Ir to the film's F"}, "definitions": "The permittivity is along the film's normal. For a film of thickness t, 1/C per area is t/(ε ε₀) plus this one interface's inverse capacitance, and a capacitor's other interface adds its own. t counts from where the film would begin if all its atoms had the density of its middle, and each Å by which that plane is moved into the film adds 11.29/ε m²/F. A negative value only means that the film acts thinner than t. The added oxide thickness is the same quantity in Å of SiO₂. The electrode's imperfect screening is included. A small part of that, the Fermi level's rise within its bands, was worked out from its levels outside the program. Here t counts from 0.25 Å above the electrode's highest atom. Our DFT code's own output counts t from the input's dielectric_boundary, midway between the two sides, and lacks that small part, so it prints another value.", "with_relaxed_ions": {"method": "r²SCAN+rVV10, on 6×4 k-points with 0.15 eV of Gaussian smearing. A charged sheet over the film draws in 3×10¹² electrons per cm², and the values come from a straight line through the potential's change in the film. The ions relax in its field, at 0 K, with the film free along its normal and in shear but clamped in its plane. Constant forces cancel those that the first relaxation left.", "program": "Our DFT code (PAW, 500 eV)", "known_error": "The permittivity was a median of 4% from measurements at room temperature, on 39 crystals, but four of the five measured above 30 came out 18 to 110% too high. The inverse capacitance failed its check, and in trials on about 40 stacks a thicker film, a tighter relaxation or an electrode's finer k-mesh moved it by up to 0.8 m²/F, but for one that then fell into another structure.", "errors_from_the_lines_bend_and_any_leak_alone": {"permittivity": 0.02, "inverse_capacitance_m2_per_F": 0.04}, "static_permittivity": 8.95, "inverse_interface_capacitance_m2_per_F": 1.0, "added_oxide_thickness_A": 0.4}, "with_frozen_ions": {"method": "r²SCAN+rVV10, on 6×4 k-points with 0.15 eV of Gaussian smearing. A charged sheet over the film draws in 3×10¹² electrons per cm², and the values come from a straight line through the potential's change in the film. The ions are frozen.", "program": "Our DFT code (PAW, 500 eV)", "known_error": "The permittivity was 5% too high on average, against 36 measured crystals. This inverse capacitance wasn't compared with measurements. A k-mesh twice as fine moved it by up to 0.3 m²/F on ten electrodes. VASP repeated it within 0.5 on five of the six stacks that had a value in both codes.", "errors_from_the_lines_bend_and_any_leak_alone": {"permittivity": 0.0007, "inverse_capacitance_m2_per_F": 0.01}, "electronic_permittivity": 2.59, "inverse_interface_capacitance_m2_per_F": 1.6, "added_oxide_thickness_A": 0.6}, "bulk_crystal": {"method": "The dielectric response of the film's bulk crystal in r²SCAN+rVV10, along the film's normal, at 0 K and in a fixed cell", "program": "our DFT code", "known_error": "Against measurements, the electronic value was 5% too high on average (41 crystals). The static one was a median of 5% off (43), but up to 60% too high where a mode is soft, and over three times too high in rutile.", "pressure_at_this_lattice_GPa": 0.1, "static_permittivity": 8.93, "electronic_permittivity": 2.59}, "structure": {"about": "As relaxed above. The first 64 atoms are the film's.", "cell_in_the_plane_A": [[4.34, 0.0], [0.0, 6.37]], "symbols": "F F Y Y F F F F F F Y Y F F F F F F Y Y F F F F F F Y Y F F F F F F Y Y F F F F F F Y Y F F F F F F Y Y F F F F F F Y Y F F F F O Ir O O Ir O O Ir O O Ir O O Ir O O Ir O O Ir O O Ir O O Ir O O Ir O O Ir O O Ir O", "positions_A": "2.81 4.19 46.51; 3.77 1.01 46.51; 4.03 5.57 45.26; 2.56 2.38 45.26; 0.49 3.32 45.30; 1.76 0.13 45.30; 3.82 1.05 43.94; 2.76 4.23 43.94; 0.56 5.32 43.12; 1.68 2.14 43.12; 0.32 0.83 41.83; 1.92 4.01 41.83; 4.00 3.04 41.82; 2.58 6.22 41.82; 1.70 2.12 40.55; 0.54 5.30 40.55; 2.71 4.23 39.68; 3.87 1.05 39.68; 4.10 5.53 38.41; 2.48 2.34 38.41; 0.41 3.31 38.41; 1.83 0.13 38.41; 3.87 1.05 37.13; 2.72 4.23 37.13; 0.55 5.30 36.27; 1.70 2.12 36.27; 0.31 0.82 34.99; 1.93 4.01 34.99; 4.00 3.04 34.99; 2.58 6.22 34.99; 1.70 2.12 33.71; 0.54 5.30 33.71; 2.71 4.23 32.85; 3.86 1.05 32.85; 4.10 5.53 31.57; 2.48 2.34 31.57; 0.41 3.31 31.57; 1.83 0.13 31.57; 3.87 1.05 30.29; 2.71 4.23 30.30; 0.54 5.30 29.43; 1.70 2.12 29.43; 0.31 0.82 28.15; 1.93 4.01 28.15; 4.00 3.04 28.16; 2.57 6.22 28.16; 1.69 2.12 26.87; 0.55 5.31 26.86; 2.73 4.23 26.02; 3.85 1.04 26.02; 4.10 5.52 24.73; 2.47 2.35 24.73; 0.40 3.32 24.72; 1.84 0.14 24.71; 3.92 1.09 23.52; 2.67 4.25 23.50; 0.53 5.32 22.54; 1.76 2.12 22.49; 0.24 0.90 21.38; 2.01 4.07 21.29; 3.97 3.07 21.54; 2.65 6.19 21.54; 1.18 2.45 19.81; 0.95 5.63 19.92; 1.24 5.77 6.00; 1.81 0.99 6.98; 2.73 5.77 7.81; 0.59 0.99 8.45; 4.02 5.77 9.26; 3.16 0.99 10.10; 1.00 5.77 10.71; 1.85 0.99 11.55; 2.70 5.77 12.39; 0.53 0.99 12.98; 4.02 5.77 13.83; 3.18 0.99 14.68; 1.02 5.77 15.25; 1.85 0.99 16.11; 2.68 5.77 16.96; 0.52 0.97 17.52; 4.00 5.74 18.35; 3.35 0.99 19.36; 1.24 2.58 6.00; 1.81 4.17 6.98; 2.73 2.58 7.81; 0.59 4.18 8.45; 4.02 2.58 9.26; 3.17 4.18 10.10; 1.00 2.58 10.71; 1.85 4.18 11.55; 2.70 2.58 12.40; 0.53 4.18 12.98; 4.03 2.58 13.83; 3.18 4.18 14.69; 1.02 2.58 15.25; 1.85 4.17 16.12; 2.68 2.58 17.00; 0.49 4.17 17.49; 4.04 2.57 18.36; 3.19 4.16 19.25"}, "run_times": ["structure search with the learned potential PET-MAD and D3 (100 atoms): 270 s on 16 vCPUs (AMD EPYC).", "r²SCAN+rVV10 relaxation of the stack in our DFT code (100 atoms): 375 s on 16 vCPUs (AMD EPYC).", "r²SCAN+rVV10 gating of the stack with frozen ions in our DFT code (100 atoms): 425 s on 16 vCPUs (AMD EPYC).", "r²SCAN+rVV10 gating of the stack with relaxed ions in our DFT code (100 atoms): 1,538 s on 32 vCPUs (AMD EPYC).", "r²SCAN+rVV10 dielectric response of the bulk crystal in our DFT code (16 atoms): 50 s on 16 vCPUs (AMD EPYC)."]}